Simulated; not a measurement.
{"formula": "BiGaSnO5", "space_group": "C2/c", "property": "dielectric response", "method": {"name": "r²SCAN perturbation theory, at 0 K", "program": "dft", "known_error": "In our tests of r²SCAN on salts of Pb or Bi, without spin–orbit coupling, no electronic permittivity under 10 was compared with a measurement."}, "notes": ["The indices and the reflectance, at normal incidence, hold well below the gap and above the vibrations, and the polarisability is by Clausius and Mossotti's relation. A single permittivity is a mean over directions, and the single index and the reflectance follow from the mean electronic permittivity. The principal indices are listed lowest first, and the birefringence is their spread.", "Tensors have x along a and y in the plane of a and b, and a Born tensor is that of the atom at its site's listed position, with a row for each direction of the field. An element's sites are numbered in the structure's order.", "The listed frequencies are harmonic, at Γ and transverse, with each degenerate set given once, and a negative one is imaginary. Stability away from Γ wasn't calculated.", "The remaining notes are on the crystal's structure and ground state.", "With spin–orbit coupling a gap in r²SCAN is usually too narrow, so it needn't be nearer the real one than the gap without."], "caution": "Some of these results are doubtful; see the notes after them.", "values": {"static_permittivity": null, "electronic_permittivity": 4.79, "ionic_permittivity": null, "refractive_index": 2.19, "principal_refractive_indices": [2.116, 2.219, 2.228], "birefringence": 0.112, "reflectance_below_the_gap": 0.139, "electronic_polarisability_Å3_per_formula_unit": 14.2, "static_permittivity_tensor": null, "electronic_permittivity_tensor": [[4.63, 0, 0.21], [0, 4.96, 0], [0.21, 0, 4.77]], "born_charges_e": [{"site": "Bi", "mean": 4.84, "tensor": [[4.24, 0, 1.21], [0, 5.64, 0], [1.24, 0, 4.65]]}, {"site": "Ga", "mean": 2.92, "tensor": [[2.87, 0, -0.38], [0, 3.21, 0], [-0.47, 0, 2.68]]}, {"site": "Sn", "mean": 4.24, "tensor": [[4.54, -0.55, 0.18], [-0.72, 4.23, 0.61], [0.26, 0.45, 3.97]]}, {"site": "O1", "mean": -2.35, "tensor": [[-1.54, 0, 0.41], [0, -3.16, 0], [0.45, 0, -2.36]]}, {"site": "O2", "mean": -2.51, "tensor": [[-2.65, 0.32, -0.24], [0.24, -2.36, -0.05], [-0.27, 0.05, -2.52]]}, {"site": "O3", "mean": -2.31, "tensor": [[-2.4, -0.13, -0.46], [-0.08, -2.59, 0.19], [-0.47, 0.2, -1.95]]}], "infrared_active_frequencies_cm-1": [-97, 44, 65, 148, 176, 186, 193, 210, 214, 242, 245, 272, 276, 348, 373, 389, 390, 418, 509, 611, 644, 680, 737, 749], "permittivity_that_each_adds": null, "other_optical_frequencies_cm-1": [-92, -16, 79, 89, 121, 163, 189, 230, 252, 291, 312, 367, 370, 421, 421, 495, 597, 628, 642, 751, 774], "highest_polar_longitudinal_frequency_cm-1": 754}, "structure": {"cell": {"a": 6.805, "b": 9.292, "c": 7.356, "beta": 113.64}, "sites": [["Bi", "4e", 0, 0.3271, 0.25], ["Ga", "4e", 0, 0.6787, 0.25], ["Sn", "4a", 0, 0, 0], ["O", "4e", 0, 0.086, 0.25], ["O", "8f", 0.111, 0.2085, 0.6067], ["O", "8f", 0.1865, 0.4462, 0.9302]], "relaxed_in": "r²SCAN", "starting_structure": "a calculated one from the Alexandria database"}, "ground_state": {"method": "r²SCAN", "program": "dft", "energy_above_hull_meV_per_atom": 61, "magnetic_order": "none"}, "notes_on_the_results": {"notes": ["The static permittivity is too unsure to count as a result. A vibration at Γ is imaginary, at 97i cm⁻¹, so in r²SCAN the crystal would distort, unless zero-point motion or heat holds it. The ions' response holds only at a minimum. Moving the atoms along the vibration at 97i cm⁻¹ would lower the space group to Cc. From the electrons and the real vibrations alone, the static permittivity would be 114 along b, and from 11.8 to 27.2 in the plane of a and c, with a mean of 51.0. That leaves out a polar vibration that came out imaginary or at zero, so a real crystal's value may be far higher for a field along that vibration's dipole.", "The lowest optical vibration's kinetic energy is 47% Bi and 35% O, and the highest one's 96% O.", "By site, the lowest vibration's kinetic energy is 47% Bi and 29% O2.", "The structure's symmetry forbids piezoelectricity.", "The remaining notes are on the crystal's structure and ground state.", "Without spin–orbit coupling, a wide gap in r²SCAN of an oxide of Bi is typically within about 10% of the measured edge of absorption."]}, "run_times": {"this_property": ["r²SCAN DFPT Γ-point phonons, permittivity and Born charges with their ground state (16 atoms, 84 k-points, further k-points of its own for the field's response): 2.2 min on 16 vCPUs (Intel Xeon)."]}}